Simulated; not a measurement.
{"formula": "Ca3(BO3)2", "space_group": "R-3c", "property": "Seebeck coefficient against doping and temperature", "of": {"carriers": "electrons"}, "method": {"name": "Boltzmann equation at a constant relaxation time, on HSE06's bands with spin–orbit coupling, as our own script fitted them to its levels and r²SCAN's", "program": "The DFT code and BoltzTraP2 26.3.1"}, "notes": ["BoltzTraP2 interpolated the bands from 119 k-points that symmetry leaves distinct, and misses further points near the edges by about 1 meV.", "Each mass is that of one parabolic band with as many electrons and the same conductivity or Seebeck coefficient.", "The values without an axis are for grains of all orientations side by side.", "While one sign of carrier conducts, the coefficient depends on how the relaxation time changes with energy, and not on its length. The second set of values has scattering in proportion to the density of states, which in doped crystals missed measurements by more, nearly always falling short, and sometimes had the wrong sign.", "The highest power factor is sought among the dopings of 10¹⁷ to 10²¹ per cm³ that give the coefficient the carriers' own sign, and leave the Fermi level within 0.5 eV of the gap.", "Doping only moves the Fermi level in the static crystal's bands, which is crude at 10²¹ per cm³. Phonon drag and polarons are left out, and whether the crystal can be so doped or so heated isn't calculated.", "The remaining notes are on the crystal's structure and ground state.", "The gap in r²SCAN is typically 20 to 30% too narrow, by our tests."], "caution": "Some of these results are doubtful; see the notes after them.", "values": {"net_doping_per_cm3": [1e+18, 1e+19, 1e+20, 1e+21], "seebeck_coefficient_microvolt_per_K": {"300 K": [-410, -219, -72, null], "600 K": [-501, -305, -130, null], "900 K": [-556, -359, -175, null]}, "seebeck_coefficient_with_scattering_by_density_of_states_microvolt_per_K": {"300 K": [-360, -175, -45, null], "600 K": [-450, -256, -90, null], "900 K": [-503, -307, -128, null]}, "seebeck_coefficient_by_axis_microvolt_per_K": {"a": {"300 K": [-410, -218, -71, null], "600 K": [-500, -304, -130, null], "900 K": [-555, -358, -173, null]}, "c": {"300 K": [-411, -220, -72, null], "600 K": [-502, -306, -131, null], "900 K": [-558, -361, -178, null]}}, "conductivity_over_relaxation_time_1e18_per_ohm_m_s": {"300 K": [0.055, 0.54, 5.2, null], "600 K": [0.053, 0.52, 5.0, null], "900 K": [0.051, 0.51, 4.9, null]}, "conductivity_over_relaxation_time_by_axis_1e18_per_ohm_m_s": {"a": {"300 K": [0.044, 0.43, 4.1, null], "600 K": [0.042, 0.42, 4.0, null], "900 K": [0.04, 0.4, 3.9, null]}, "c": {"300 K": [0.076, 0.76, 7.3, null], "600 K": [0.074, 0.74, 7.2, null], "900 K": [0.072, 0.72, 7.0, null]}}, "fermi_level_above_the_conduction_band_bottom_eV": {"300 K": [-0.06, 0.01, 0.14, null], "600 K": [-0.17, -0.05, 0.12, null], "900 K": [-0.31, -0.12, 0.1, null]}, "conductivity_mass_in_electron_masses": {"300 K": [0.52, 0.52, 0.55, null], "600 K": [0.54, 0.54, 0.56, null], "900 K": [0.56, 0.56, 0.57, null]}, "seebeck_mass_in_electron_masses": {"300 K": [0.52, 0.52, 0.53, null], "600 K": [0.53, 0.53, 0.54, null], "900 K": [0.54, 0.54, 0.56, null]}, "highest_power_factor_over_relaxation_time_1e10_W_per_m_K2_s": {"300 K": 3.1, "600 K": 8.6, "900 K": 16}, "doping_at_that_power_factor_per_cm3": {"300 K": 3e+19, "600 K": 1e+20, "900 K": 2e+20}, "seebeck_coefficient_at_that_power_factor_microvolt_per_K": {"300 K": -130, "600 K": -130, "900 K": -121}, "gap_of_these_bands_eV": 6.75}, "structure": {"cell": {"a": 8.624, "c": 11.773}, "sites": [["Ca", "18e", 0.3586, 0, 0.25], ["B", "12c", 0, 0, 0.1174], ["O", "36f", 0.0129, 0.1663, 0.385]], "relaxed_in": "r²SCAN", "starting_structure": "a measured one from the Crystallography Open Database"}, "ground_state": {"method": "r²SCAN", "program": "dft", "energy_above_hull_meV_per_atom": 0, "magnetic_order": "none"}, "notes_on_the_results": {"notes": ["The bands are r²SCAN's, corrected by a fit to HSE06's own levels at 36 k-points. Near the edges the fit misses a point that is left out of it by about 3 meV, on average.", "The bands have a gap of 6.75 eV, against a gap of 5.67 eV in r²SCAN with spin–orbit coupling.", "Within 0.3 eV of their bottom, the conduction bands have minima at Γ (one valley).", "A null Seebeck coefficient at one doping is where the Fermi level would lie over 0.5 eV beyond the gap, which wasn't calculated.", "The remaining notes are on the crystal's structure and ground state.", "Learned potentials relaxed some other structures of this formula and put them higher, and DFT didn't calculate them, so one may still be lower."], "on_the_method": {"known_error": "In our only tests with gaps over 1 eV in r²SCAN, on three oxides and TiCoSb, whose gaps reach 2.2 eV, it fell short of all 14 measured coefficients, typically by a third."}}, "run_times": {"this_property": ["r²SCAN+SOC single point with band energies, 4 runs (22 atoms, 50 k-points): from 12 s (bands at 6 k-points) to 53 s (bands at 101 k-points) on 16 vCPUs (AMD EPYC), summing to 1.7 min.", "Gaussian-process model of a hybrid's correction to the bands, 3 runs: 1 to 2 s each on 4 vCPUs (AMD EPYC), summing to 4 s.", "HSE06+SOC single point with band energies, 3 runs (22 atoms, 3×3×3 k-mesh, light settings): from 76 s (bands at 9 k-points) to 86 s (bands at 12 k-points) on 32 vCPUs (AMD EPYC), summing to 4.0 min.", "BoltzTraP2, band interpolation and Boltzmann transport (22 atoms, 16 bands, 119 irreducible k-points): 5 s on 4 vCPUs (AMD EPYC).", "BoltzTraP2, band interpolation and search for valleys (22 atoms, 16 bands, 119 irreducible k-points): 3 s on 4 vCPUs (AMD EPYC).", "Together these used 2.6 vCPU-hours."]}}